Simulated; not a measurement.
{"formula": "Y2CuSi3", "space_group": "Fmmm", "property": "orbital make-up of the electronic states", "method": {"name": "r²SCAN, with Löwdin's projections of the states", "program": "our DFT code", "known_error": "In our tests on 61 crystals, our DFT code and VASP agreed within 0.05 eV on a centre and 1 point on a share nine times in ten, but another choice of orbitals often changes a share by 10 to 60% of itself, and typically moves a centre by 0.1 eV, or by 0.3 for an early metal's d and 0.7 for a metal's p."}, "notes": ["Our DFT code projects the states on free atoms' orbitals, made orthogonal by Löwdin's method, and our own script averages over energy, so counts and shares are approximate.", "A shell's centre is the mean energy of the middle 80% of its filled states, over all its element's atoms, and its marks are the means around their 10% and 90% points. Its count includes its share of the bonds, so a formally empty shell has one too.", "Energies are from the Fermi level, and states are counted down to −12 eV, or −17 for Y 4d and Si 3p. A shell may have gaps between its marks, so its centre is a mean and needn't be a level. Weight in a distant band can pull a mark far out, and the centre too.", "Densities of states are of both spins, and are converged to about 5%, except beside narrow peaks and in dips. Those at the Fermi level are averaged over about 0.1 eV, so beside a steep edge they take in its tail.", "The rest of the states lies in shells that aren't named, such as most elements' outer s, or in no orbital, as between the atoms. Most metals' empty p shells aren't projected on, so their neighbours' counts and shares take in part of that weight.", "The d shell of Y is wide enough to take in part of the neighbours' states, so its weight in the filled states and at the Fermi level can be too high."], "structure": {"cell": {"a": 7.956, "b": 8.17, "c": 13.785}, "sites": [["Y", "8f", 0.25, 0.25, 0.25], ["Y", "8h", 0, 0.2438, 0], ["Cu", "8i", 0, 0, 0.3334], ["Si", "8i", 0, 0, 0.1693], ["Si", "16n", 0.2439, 0, 0.4154]], "relaxed_in": "r²SCAN", "starting_structure": "a calculated one from the Open Quantum Materials Database"}, "values": {"filled_shells": {"Y 4d": {"electrons_per_atom": 2.3, "centre_eV": -2.59, "lower_mark_eV": -7.8, "upper_mark_eV": -0.4}, "Cu 3d": {"electrons_per_atom": 9.7, "centre_eV": -4.1, "lower_mark_eV": -5.0, "upper_mark_eV": -3.0}, "Si 3p": {"electrons_per_atom": 3.1, "centre_eV": -3.75, "lower_mark_eV": -7.6, "upper_mark_eV": -1.4}}, "states_at_the_fermi_level_per_eV_per_atom": 0.26, "mean_states_per_eV_per_atom_in_ranges_from_the_fermi_level": {"−1.5 to 0 eV": 0.33, "−0.3 to 0 eV": 0.28, "0 to 0.3 eV": 0.27, "0 to 1.5 eV": 0.34}, "shares_at_the_fermi_level_percent": {"Y 4d": 67, "Si 3p": 18, "Cu 3d": 4, "the rest": 11}, "states_at_the_fermi_level_per_eV_per_atom_of_its_element": {"Y 4d": 0.53, "Cu 3d": 0.065, "Si 3p": 0.094}}, "ground_state": {"method": "r²SCAN", "program": "our DFT code", "energy_above_hull_meV_per_atom": 0, "magnetic_order": "none"}, "notes_on_the_results": {"notes": ["Within 1.5 eV of the Fermi level the density of states, per eV and atom and averaged over about 0.1 eV, is highest (0.64) at +1.35 eV. Within 1.5 eV of the Fermi level it is lowest (0.14) at +0.70 eV."]}, "run_times": {"this_property": ["Our DFT code, r²SCAN single point with density of states (12 atoms, 7×7×7 k-mesh, 13×13×13 k-mesh for the density of states): 31 s on 16 vCPUs (AMD EPYC)."]}}